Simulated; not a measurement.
{"material": "amorphous Si₀.₈Hf₀.₂O₂ on Ge₇Sn", "family": "amorphous insulators on silicon, germanium and other cubic channels", "design": {"channel": "Ge7Sn", "host": "Si", "guest": "Hf", "share": 0.2, "nitrogen": 0}, "what": "one cell of amorphous Si₀.₈Hf₀.₂O₂", "formula": "Hf7O70Si28", "method": "Quenched from the melt with the learned potential PET-MAD, which also gave the vibrations, and relaxed with its cell in r²SCAN (our DFT code). The gap with vibrations is from one snapshot, so its difference from the gap at rest is noisy. A gap is at Γ. It passes over one filled level for every 20 anions, and up to as many empty ones that are spread over fewer than ten atoms. The optical permittivity is from r²SCAN in VASP.", "check_against_measurements": {"summary": "This method failed its check, against internal photoemission from one group on 12 channels and photoemission from seven groups on silicon. Between channels, a change in the insulator's conduction edge over the channel's valence edge was 0.68 eV off (root mean square), where 0.5 was allowed and predicting no change gives 0.70. A change of insulator was 0.69 eV off for electrons, against 0.64, and 0.87 for holes, against 0.92. Without silica, both were about twice as far off as predicting no change. Against internal photoemission, the conduction edges of insulators other than silica lay 0.5 eV too low on silicon, on average, and 0.5 eV too high on germanium. Barriers for holes were 0.7 eV too high on average, and Al₂O₃'s and HfO₂'s on silicon 0.9 to 2.3 eV too high. Nine of the alloy channels weren't compared, SiGe among them. The channel's gap, which the barrier for electrons subtracts, is unchecked, as are the density, the permittivity and the bonds.", "properties": {}}, "caveats": ["By our own rule, a cell is partly crystallised if its cations' strongest Bragg peak is over half a perfect crystal's. Glassy ones have 0.15 to 0.4 of it, and some lie between.", "The hybrid's gaps of these glasses can miss those of real films by about 2 eV either way. Silica's is 9.9 eV against a measured 8.9 (Afanas'ev and Stesmans, 2000)."], "quench_ps": 13.8, "partly_crystallised": false, "density_g_cm3": 3.176, "optical_permittivity_zz": 2.317, "gap_ev": {"r2scan": 5.39, "hse06": 6.458, "dielectric_dependent_pbe0": 9.042, "dielectric_dependent_pbe0_with_vibrations": 8.847}, "cations": {"Hf": {"anions_around": 5.571, "median_bond_angstrom": 2.026}, "Si": {"anions_around": 4.0, "median_bond_angstrom": 1.62}}, "largest_force_left_ev_angstrom": 0.036, "structure_from_learned_potential": {"lattice_angstrom": [[11.83, 0.0, 0.0], [0.0, 11.83, 0.0], [0.0, 0.0, 11.83]], "sites_fractional": [["Si", 0.8718, 0.8213, 0.9397], ["O", 0.6653, 0.1444, 0.1052], ["Si", 0.2402, 0.0163, 0.3155], ["Si", 0.1886, 0.8161, 0.0173], ["Hf", 0.1469, 0.4039, 0.6387], ["O", 0.4556, 0.2319, 0.1186], ["O", 0.6176, 0.5903, 0.9596], ["Si", 0.3124, 0.995, 0.7165], ["Si", 0.2769, 0.6549, 0.5788], ["O", 0.0142, 0.1145, 0.5571], ["Si", 0.9463, 0.4372, 0.1943], ["O", 0.6078, 0.621, 0.51], ["O", 0.4213, 0.9596, 0.6407], ["O", 0.8064, 0.0473, 0.4954], ["O", 0.3533, 0.7046, 0.2449], ["O", 0.2295, 0.2479, 0.0957], ["O", 0.5349, 0.5248, 0.3199], ["Si", 0.3568, 0.2323, 0.759], ["O", 0.2702, 0.5182, 0.6031], ["O", 0.3096, 0.8341, 0.0779], ["O", 0.3886, 0.6474, 0.013], ["Si", 0.0022, 0.436, 0.8952], ["O", 0.3404, 0.0611, 0.0477], ["Hf", 0.6864, 0.7252, 0.0921], ["Hf", 0.6921, 0.0114, 0.0071], ["O", 0.4011, 0.1862, 0.8786], ["Si", 0.5561, 0.9569, 0.6158], ["O", 0.0218, 0.4224, 0.5241], ["O", 0.8486, 0.3996, 0.1095], ["O", 0.0215, 0.1588, 0.0954], ["O", 0.4688, 0.2789, 0.6899], ["O", 0.3089, 0.9021, 0.3495], ["O", 0.484, 0.4819, 0.0989], ["O", 0.5866, 0.8226, 0.6076], ["Hf", 0.1113, 0.8078, 0.7651], ["O", 0.7804, 0.0561, 0.8736], ["O", 0.6846, 0.4159, 0.4346], ["Si", 0.579, 0.4778, 0.1993], ["Hf", 0.7383, 0.4552, 0.9961], ["O", 0.3196, 0.1139, 0.2579], ["O", 0.8968, 0.9495, 0.24], ["O", 0.173, 0.7014, 0.6528], ["Si", 0.3969, 0.7363, 0.1172], ["Si", 0.0945, 0.2724, 0.0794], ["O", 0.9761, 0.5702, 0.177], ["Si", 0.4105, 0.0567, 0.9325], ["O", 0.6572, 0.2559, 0.5814], ["O", 0.1187, 0.9307, 0.0067], ["Si", 0.5737, 0.501, 0.4495], ["O", 0.8373, 0.1466, 0.6862], ["O", 0.0612, 0.3658, 0.1743], ["O", 0.6608, 0.2221, 0.7927], ["O", 0.5386, 0.0159, 0.9466], ["Si", 0.7777, 0.8863, 0.2455], ["Si", 0.1188, 0.1701, 0.4838], ["O", 0.6982, 0.945, 0.3409], ["O", 0.0611, 0.3275, 0.9573], ["O", 0.6302, 0.3324, 0.9969], ["O", 0.8649, 0.44, 0.887], ["O", 0.1807, 0.2604, 0.5628], ["Si", 0.9684, 0.3464, 0.4271], ["O", 0.05, 0.2438, 0.3876], ["O", 0.1111, 0.7244, 0.0882], ["O", 0.4686, 0.7742, 0.4266], ["Si", 0.4826, 0.5531, 0.9777], ["Si", 0.3353, 0.168, 0.1325], ["O", 0.5299, 0.7618, 0.1262], ["O", 0.8947, 0.7048, 0.0204], ["O", 0.9519, 0.811, 0.8275], ["O", 0.6966, 0.9046, 0.1342], ["O", 0.4358, 0.5035, 0.8586], ["Si", 0.6069, 0.3031, 0.6995], ["O", 0.9107, 0.4137, 0.3262], ["Si", 0.6881, 0.0488, 0.4242], ["Hf", 0.0137, 0.9971, 0.1234], ["O", 0.577, 0.0248, 0.499], ["Si", 0.8821, 0.1369, 0.5606], ["O", 0.6408, 0.0176, 0.7045], ["Si", 0.3469, 0.7721, 0.3632], ["O", 0.774, 0.75, 0.2384], ["O", 0.2899, 0.3521, 0.7456], ["O", 0.0541, 0.4363, 0.7687], ["Si", 0.5223, 0.723, 0.5405], ["O", 0.3467, 0.9721, 0.8465], ["O", 0.2014, 0.7641, 0.89], ["Si", 0.5905, 0.2582, 0.108], ["O", 0.1937, 0.9338, 0.6945], ["O", 0.7336, 0.8126, 0.9406], ["O", 0.6878, 0.5505, 0.1518], ["O", 0.2943, 0.1297, 0.6971], ["O", 0.6155, 0.3454, 0.2134], ["O", 0.1983, 0.0734, 0.435], ["O", 0.1352, 0.9844, 0.239], ["Hf", 0.4308, 0.4635, 0.6948], ["O", 0.0437, 0.5501, 0.9624], ["O", 0.4771, 0.4485, 0.5277], ["Si", 0.0099, 0.637, 0.0629], ["O", 0.4136, 0.6699, 0.6187], ["O", 0.6027, 0.4355, 0.7196], ["O", 0.2656, 0.7005, 0.4508], ["Si", 0.7293, 0.1066, 0.7623], ["O", 0.8548, 0.2679, 0.4887], ["O", 0.6812, 0.1811, 0.3788], ["Si", 0.7101, 0.2866, 0.461], ["O", 0.8928, 0.9347, 0.0129]]}, "structure_after_r2scan": {"lattice_angstrom": [[11.467, -0.025, 0.088], [-0.025, 11.85, -0.004], [0.088, -0.004, 12.142]], "sites_fractional": [["Si", 0.8689, 0.8204, 0.9462], ["O", 0.6863, 0.1455, 0.0989], ["Si", 0.24, 0.0167, 0.3181], ["Si", 0.1884, 0.8265, 0.0226], ["Hf", 0.1436, 0.4016, 0.6442], ["O", 0.4658, 0.2223, 0.1166], ["O", 0.6175, 0.591, 0.968], ["Si", 0.3125, 0.9936, 0.7189], ["Si", 0.2774, 0.6527, 0.5801], ["O", 0.0126, 0.0955, 0.5265], ["Si", 0.9521, 0.4403, 0.199], ["O", 0.6118, 0.6221, 0.4926], ["O", 0.4155, 0.9413, 0.6422], ["O", 0.793, 0.0428, 0.4798], ["O", 0.3325, 0.6961, 0.2477], ["O", 0.2349, 0.2427, 0.0998], ["O", 0.5257, 0.5103, 0.3197], ["Si", 0.3606, 0.232, 0.7584], ["O", 0.2693, 0.5171, 0.6073], ["O", 0.312, 0.8338, 0.0837], ["O", 0.3778, 0.6391, 0.0214], ["Si", 0.0104, 0.4401, 0.9024], ["O", 0.3438, 0.0576, 0.0416], ["Hf", 0.6828, 0.7257, 0.0966], ["Hf", 0.7039, 0.0116, 0.0013], ["O", 0.3981, 0.19, 0.878], ["Si", 0.5525, 0.9537, 0.6101], ["O", 0.0185, 0.4223, 0.53], ["O", 0.8521, 0.4016, 0.117], ["O", 0.0152, 0.1679, 0.0972], ["O", 0.4783, 0.2807, 0.6956], ["O", 0.2938, 0.8941, 0.3479], ["O", 0.4826, 0.4756, 0.0989], ["O", 0.5944, 0.8244, 0.5862], ["Hf", 0.1116, 0.8076, 0.7705], ["O", 0.7883, 0.0425, 0.8591], ["O", 0.6889, 0.416, 0.4306], ["Si", 0.5766, 0.4737, 0.1995], ["Hf", 0.7411, 0.4568, 0.0053], ["O", 0.3287, 0.0997, 0.2498], ["O", 0.8722, 0.972, 0.2365], ["O", 0.1795, 0.7042, 0.6613], ["Si", 0.3857, 0.7264, 0.1248], ["Si", 0.0992, 0.2764, 0.0821], ["O", 0.9788, 0.5739, 0.1797], ["Si", 0.4149, 0.0609, 0.9277], ["O", 0.6656, 0.2598, 0.5806], ["O", 0.1211, 0.943, 0.0253], ["Si", 0.573, 0.4983, 0.4454], ["O", 0.8437, 0.1292, 0.669], ["O", 0.0711, 0.3715, 0.1748], ["O", 0.677, 0.218, 0.7851], ["O", 0.5488, 0.0279, 0.9386], ["Si", 0.7542, 0.8995, 0.2404], ["Si", 0.1253, 0.1694, 0.4835], ["O", 0.6647, 0.9555, 0.3301], ["O", 0.0719, 0.333, 0.9624], ["O", 0.6373, 0.3291, 0.9937], ["O", 0.8691, 0.4424, 0.8971], ["O", 0.1659, 0.25, 0.5815], ["Si", 0.9758, 0.3486, 0.4283], ["O", 0.069, 0.2539, 0.3905], ["O", 0.1075, 0.7328, 0.0885], ["O", 0.4631, 0.7699, 0.4167], ["Si", 0.4786, 0.5499, 0.9818], ["Si", 0.3415, 0.1589, 0.1301], ["O", 0.5222, 0.746, 0.1401], ["O", 0.888, 0.7031, 0.0257], ["O", 0.9507, 0.809, 0.8372], ["O", 0.6761, 0.9074, 0.1281], ["O", 0.4381, 0.5041, 0.8614], ["Si", 0.6208, 0.3034, 0.6997], ["O", 0.9204, 0.4167, 0.3291], ["Si", 0.6682, 0.0538, 0.418], ["Hf", 0.0069, 0.0086, 0.1335], ["O", 0.56, 0.0322, 0.5012], ["Si", 0.8792, 0.1251, 0.5424], ["O", 0.6371, 0.0142, 0.698], ["Si", 0.3342, 0.7651, 0.3628], ["O", 0.7656, 0.7637, 0.2387], ["O", 0.2918, 0.3508, 0.7438], ["O", 0.0593, 0.4418, 0.7767], ["Si", 0.5247, 0.7236, 0.5259], ["O", 0.3514, 0.975, 0.8445], ["O", 0.2026, 0.7808, 0.8962], ["Si", 0.6028, 0.2545, 0.104], ["O", 0.1848, 0.9403, 0.704], ["O", 0.7273, 0.8142, 0.945], ["O", 0.6867, 0.553, 0.1576], ["O", 0.3075, 0.1275, 0.6931], ["O", 0.6234, 0.3438, 0.2058], ["O", 0.22, 0.0841, 0.4351], ["O", 0.1203, 0.0009, 0.2548], ["Hf", 0.4381, 0.4626, 0.6996], ["O", 0.0499, 0.5547, 0.9684], ["O", 0.4815, 0.4494, 0.5339], ["Si", 0.0095, 0.6393, 0.0665], ["O", 0.4182, 0.6725, 0.6103], ["O", 0.6146, 0.4358, 0.7199], ["O", 0.2568, 0.6942, 0.4551], ["Si", 0.7353, 0.0965, 0.7529], ["O", 0.8586, 0.2602, 0.477], ["O", 0.6664, 0.187, 0.3791], ["Si", 0.7102, 0.2871, 0.4587], ["O", 0.8894, 0.9343, 0.0189]]}, "run_times": ["r²SCAN and HSE06 on the channel's crystal in our DFT code (8 atoms): 55 s on 16 vCPUs (Intel Xeon).", "melt, quench and vibrations of the glass with PET-MAD, 6 runs (105 atoms): 878 to 936 s each on 4 vCPUs (Intel Xeon).", "r²SCAN relaxation of the glass in our DFT code, 6 runs (105 atoms): 92 to 231 s each on 16 vCPUs (AMD EPYC, Intel Xeon).", "levels of the glass in our DFT code, once with HSE06 and twice with dielectric-dependent PBE0, 6 runs (105 atoms): 227 to 608 s each on 16 vCPUs (AMD EPYC, Intel Xeon).", "melt and quench of the insulator on the channel with PET-MAD, 10 runs (254 atoms): 871 to 1,329 s each on 16 vCPUs (AMD EPYC, Intel Xeon).", "r²SCAN relaxation of the stack in our DFT code, 10 runs (254 atoms): 253 to 1,025 s each on 16 vCPUs (AMD EPYC, Intel Xeon)."]}